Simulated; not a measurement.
{"formula": "Li4TaO5", "space_group": "I4/m", "property": "Bader charges", "method": {"name": "r²SCAN, with Bader's analysis of the density", "program": "our DFT code", "known_error": "In our tests on over 100 crystals, our DFT code's and VASP's mean charges of an element differed by 0.01 e in the median, and by about 0.3 e at most, in perchlorates, where our DFT code's match a calculation with all the electrons."}, "notes": ["Sites are numbered by element in the order of the structure's list, and are given only where an element's atoms differ by 0.05 e or more.", "A Bader charge is not an oxidation state: in a salt it's usually smaller, and in an alloy it also counts how the atoms share the space.", "Our own script averages the atoms' charges, and gives any maximum of the density on a bond between two like atoms of a non-metal or metalloid to those atoms.", "Electrons between the atoms, as in an electride, count as an atom's unless the density has a maximum there.", "The values leave out spin–orbit coupling.", "The remaining notes are on the crystal's structure and ground state.", "Without a U, r²SCAN can turn an insulating oxide or halide with moments into a metal.", "r²SCAN can give a metal moments that are too large, or that the real one lacks, and can choose the wrong order."], "values": {"mean_charges_e": {"Li": 0.9, "Ta": 2.98, "O": -1.32}, "charges_of_unlike_sites_e": {"O1": -1.41, "O2": -1.29}, "mean_basin_volumes_Å3": {"Li": 2.9, "Ta": 8.8, "O": 14.0}}, "structure": {"cell": {"a": 6.656, "c": 4.074}, "sites": [["Li", "8h", 0.1875, 0.4229, 0], ["Ta", "2a", 0, 0, 0], ["O", "2b", 0, 0, 0.5], ["O", "8h", 0.0838, 0.7176, 0]], "relaxed_in": "r²SCAN", "starting_structure": "a calculated one from the Alexandria database"}, "ground_state": {"method": "r²SCAN", "program": "our DFT code", "energy_above_hull_meV_per_atom": 110, "magnetic_order": "ferromagnetic"}, "run_times": {"this_property": ["Our DFT code, r²SCAN single point with Bader charges (10 atoms, 1,280 k-points, spin-polarised): 11 s on 16 vCPUs (AMD EPYC)."]}}